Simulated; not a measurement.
{"formula": "LaCoGe3", "space_group": "I4mm", "property": "sound speeds, the Debye temperature, and rough estimates of the thermal conductivity", "method": {"name": "Christoffel's equation for sound, starting from the crystal as relaxed in r²SCAN+D3", "program": "dft", "run_in": "r²SCAN+D3", "by_quantity": ["Debye temperature, longitudinal speed of sound, transverse speed of sound: r²SCAN+D3, from the elastic constants"], "in_general": "The elastic constants, from strained cells in the ground state's own method, give the speeds and the Debye temperature. Cahill's model gives the conductivity of a glass, and Slack's formula a rough one for the crystal, with no scattering calculated and the anharmonicity guessed from Poisson's ratio. In our test on 51 measured crystals, with r²SCAN's elastic constants, Slack's was typically off by a factor of 2.6, either way. The ground state's own program gives the stresses. Our own scripts fit the elastic constants to them, and apply the published formulas."}, "structure": {"cell": {"a": 4.319, "c": 9.796}, "sites": [["La", "2a", 0, 0, 0], ["Co", "2a", 0, 0, 0.3353], ["Ge", "2a", 0, 0, 0.5684], ["Ge", "4b", 0, 0.5, 0.2422]], "relaxed_in": "r²SCAN+D3", "starting_structure": "a measured one from the Crystallography Open Database"}, "values": {"longitudinal_sound_speed_of_a_polycrystal_in_km/s": 5.03, "shear_sound_speed_of_a_polycrystal_in_km/s": 2.87, "Debye_mean_of_the_sound_speeds_in_km/s": 3.19, "highest_sound_speed_in_any_direction_in_km/s": 5.11, "lowest_sound_speed_in_any_direction_in_km/s": 2.77, "acoustic_impedance_of_a_polycrystal_in_MRayl": 38.0, "Debye_temperature_from_the_elastic_constants_in_K": 361, "least_lattice_thermal_conductivity_at_300_K_by_Cahill's_model_in_W/(m_K)": 0.79, "lattice_thermal_conductivity_at_300_K_by_Slack's_formula_in_W/(m_K)": null}, "notes_on_the_results": {"notes": ["Sound, from the elastic constants by the DFT code's r²SCAN+D3: in a polycrystal 5.03 km/s lengthwise and 2.87 in shear, from a bulk modulus of 108 GPa, a shear modulus of 62.4 GPa and a density of 7.56 g/cm³. Its acoustic impedance is 38.0 MRayl.", "The three waves' speeds in km/s are 5.11, 2.99 and 2.77 along a; 4.98, 2.77 and 2.77 along c. Over all directions they range from 2.77 to 5.11.", "Debye temperature: 361 K, from a mean speed of 3.19 km/s, which is over the single crystal's directions and weights the slowest waves most.", "Cahill's model gives 0.79 W/(m K) at 300 K for the conductivity that its lattice would have as a glass, which is roughly the least that it could have.", "In r²SCAN+D3 it is a metal, whose electrons carry and scatter heat, so Slack's estimate is left out."]}, "run_times": {"this_calculation": ["r²SCAN+D3 relaxation in a fixed cell for the elastic constants, 4 runs (5 atoms, 16×16×16 k-mesh): from 83 s (5 steps) to 3.2 min (6 steps) on 16 vCPUs (AMD EPYC), summing to 9.4 min."]}}